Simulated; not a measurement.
{"formula": "KAcSe4", "space_group": "P4/nbm", "property": "relaxed structure and formation energy", "method": {"name": "r²SCAN+rVV10", "program": "dft", "known_error": "On compounds with a large volume per atom in our tests, it missed measured formation enthalpies by 0.06 eV per atom and volumes by 1.7% on average."}, "notes": ["A learned potential took the relaxation's first steps, and DFT finished it. No distortion of lower symmetry was looked for, except any that an order of spins or orbitals brings, so the crystal may be unstable against one.", "The values with spin–orbit coupling rest on a further run, with no atom moved. All the others leave it out.", "The hull is built from a list of measured and predicted phases of these elements, in the same method. Most of those were relaxed by a learned potential and then loosely by DFT, which in a few left the potential's cell as it was.", "The formation energy is relative to bcc K, fcc Ac and trigonal Se.", "Our list of phases has no other structure of this formula, so none was compared.", "Actinium has no stable isotope, so this crystal is radioactive.", "The gap in r²SCAN+rVV10 is typically 20 to 30% too narrow, by our tests."], "structure": {"origin_choice": 2, "cell": {"a": 6.534, "c": 8.395}, "sites": [["K", "2a", 0.25, 0.25, 0], ["Ac", "2b", 0.25, 0.25, 0.5], ["Se", "8m", 0.1203, 0.8797, 0.2716]], "relaxed_in": "r²SCAN+rVV10", "before_relaxation": {"source": "a guess, made by putting other elements into another crystal's structure, and relaxing or resizing it with learned potentials", "space_group": "P4/nbm", "origin_choice": 2, "cell": {"a": 6.527, "c": 8.591}, "sites": [["K", "2a", 0.25, 0.25, 0], ["Ac", "2b", 0.25, 0.25, 0.5], ["Se", "8m", 0.1201, 0.8799, 0.2676]]}}, "values": {"formation_energy_eV_per_atom": -1.416, "energy_above_hull_meV_per_atom": 25, "cohesive_energy_eV_per_atom": 4.01, "band_gap_eV": 1.21, "gap_is_direct": false, "least_direct_gap_eV": 1.68, "density_g_per_cm3": 5.39, "volume_Å3_per_atom": 29.87, "magnetic_order": "none", "formation_energy_with_spin_orbit_eV_per_atom": -1.413, "band_gap_with_spin_orbit_eV": 1.19, "least_direct_gap_with_spin_orbit_eV": 1.64, "dimensions_of_bonding": 3, "is_polar": false, "nearest_neighbours_Å": {"Se–Se": 2.4, "Ac–Se": 3.2, "K–Se": 3.43}, "neighbours": {"K": "8 Se at 3.43 Å", "Ac": "8 Se at 3.20 Å [AcSe₈ square antiprism]", "Se": "1 Se at 2.40 Å, 2 Ac at 3.20 Å and 2 K at 3.43 Å"}, "lowest_mixture_of_other_formulas": [{"formula": "AcSe2", "space_group": "P2_1/c", "share_of_atoms": 0.5, "formation_energy_eV_per_atom": -2.076, "structure_is_by_analogy": true}, {"formula": "K2Se5", "space_group": "C2/m", "share_of_atoms": 0.292, "formation_energy_eV_per_atom": -0.697, "structure_is_from": "Alexandria"}, {"formula": "K2Se3", "space_group": "Cmc2_1", "share_of_atoms": 0.208, "formation_energy_eV_per_atom": -0.957, "structure_is_from": "the Materials Project"}], "energy_above_that_mixture_meV_per_atom": 25}, "notes_on_the_results": {"notes": ["Through its 8 Se, Ac shares edges with 4 Ac. That count leaves out K.", "The relaxed crystal is itself among the listed phases, one built by analogy with a form of KCeSe₄.", "No moments survive from a start with parallel spins.", "The band gap is indirect, from Γ to a point near k = (0.27, 0.27, 0.02). The least direct gap lies at a point near k = (0.25, 0.25, 0). Here k is in the reciprocal axes of the conventional cell."]}, "run_times": {"relaxation_and_ground_state": ["The learned potential PET-MAD, first guess at the structure, which DFT may not use (12 atoms): 12 s on 4 vCPUs (Intel Xeon).", "r²SCAN+rVV10 single point, 3 runs (12 atoms): from 21 s (3×3×3 k-mesh) to 78 s (36 k-points, spin-polarised) on 4 vCPUs (Intel Xeon), summing to 2.2 min.", "r²SCAN+rVV10 relaxation (12 atoms, 36 k-points, 8 steps): 2.9 min on 4 vCPUs (Intel Xeon).", "r²SCAN+rVV10 single point with band energies (12 atoms, 36 k-points, bands at 43 k-points): 14 s on 16 vCPUs (Intel Xeon).", "r²SCAN+rVV10 single point with band energies (12 atoms, 36 k-points, bands at 21 k-points): 36 s on 4 vCPUs (Intel Xeon).", "r²SCAN+rVV10+SOC single point with band energies (12 atoms, 3×3×3 k-mesh, bands at 13 k-points): 64 s on 16 vCPUs (Intel Xeon).", "Together these used 44 vCPU-minutes."]}}